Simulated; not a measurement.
{"material": "Im-3m W(110) on Pm-3m LaSn₃(110)", "family": "joints between two conductors", "design": {"substrate": "LaSn3", "film": "W", "fit": 1}, "method": "One abrupt interface between two stoichiometric slabs in vacuum, at 0 K, with the film strained to the substrate. Indices are on the axes of each space group's standard setting. Each crystal was relaxed beforehand in r²SCAN+rVV10 in VASP. The learned potential PET-MAD ranked its faces and endings, and with D3 chose the arrangement, and but for magnetic metals and some other magnets set the film's thinning and inner displacements and each slab's far face, which DFT holds as they are. r²SCAN+rVV10 in our DFT code (PAW, 480 eV, dipole correction) relaxed up to 6 Å on each side of the interface, and the same atoms of each slab alone, for up to three pairs of endings. The values are those of the pair with the highest work of separation less the cost of its two cuts, which is the potential's less what the bare slabs gain in DFT.", "check_against_measurements": {"summary": "The works were compared with published values for 30 pairs. The 6 pairs of solid elements, whose values rest on estimated surface energies, were 0.27 J/m² off (root mean square), but the 24 of a metal on a carbide, nitride or boride, mostly measured as liquid drops and then raised by 28% (the median by which the solid metals' calculated surface energies exceed their liquids' measured surface tensions), were 1.3 J/m² too high on average, and their differences hardly beat predicting none (1.15 against 1.26 J/m²). The work functions of 41 faces, nearly all of elements, were 0.31 eV off, and 0.11 eV too low on average. Works between other compounds, and the distance, are unchecked. About a fifth of the library was added after this comparison: most of its magnets, ordered alloys and semimetals, every crystal of over 24 atoms, and those with Pr, Nd or a noble gas.", "properties": {"work of separation": {"bar": "missed, with an error in a change of 1.18 J/m², against a bar of 0.45 and 1.44 for predicting no change", "least_change_taken_as_resolved": "1.45 J/m²"}, "contact potential": {"bar": "missed, with an error in a change of 0.41 eV, against a bar of 0.30 and 0.82 for predicting no change", "least_change_taken_as_resolved": "0.45 eV"}}}, "warnings": ["Nothing tests how far the two crystals would react in time, or whether this interface could be grown. Other faces, endings or oxygen contents can give very different values."], "caution": "Some of these results are doubtful; see the notes after them.", "substrate": {"formula": "LaSn3", "space_group": "Pm-3m", "lattice_lengths_A": [4.781, 4.781, 4.781], "face": "(110)", "cells_in_the_ending": 1, "outer_planes_before_relaxing": "Sn₂, LaSn at 1.7 Å", "on_the_relaxed_bare_face": "each element's outermost atom lies at a depth of 0.0 Å for Sn and 1.6 Å for La", "bare_work_function_eV": 4.32}, "film": {"formula": "W", "space_group": "Im-3m", "lattice_lengths_A": [3.159, 3.159, 3.159], "face": "(110)", "cells_in_the_ending": 1, "outer_planes_before_relaxing": "W, W at 2.2 Å", "note": "The lattice lengths are the unstrained crystal's, and the bare levels the strained film's.", "bare_work_function_eV": 4.91}, "fit": "9 cells of W(110) on 2 of LaSn₃(110), with [1-1-1] along [1-11], in 64.7 Å² and 86 atoms; the film is strained by +0.9% and +0.9% in the plane and −0.5% along its normal", "values": {"work_of_separation_J_per_m2": 2.77, "shortest_distance_across_A": 2.69, "contact_potential_eV": 0.6}, "standard_errors": {}, "definitions": {"work_of_separation_J_per_m2": "The energy to part the interface into two relaxed slabs, with the film still strained.", "shortest_distance_across_A": "The shortest distance between an atom of the substrate and one of the film.", "contact_potential_eV": "The film's work function less the substrate's, on the bare faces that join."}, "search": ["the learned potential PET-MAD, with D3's dispersion, relaxed 30 placings of 3 pairs of endings, and has a work of separation of 2.87 J/m² for this one", "LaSn₃ ends, before relaxing and in one cell of its face, in Sn₂, LaSn at 1.7 Å"], "other_endings": ["in the same DFT with LaSn₃ ending in Sn, LaSn at 1.7 Å (the cut goes through a plane of Sn₂, and leaves it partly filled, with Sn), which ranks 0.15 J/m² behind: contact potential +0.94 eV and work of separation 2.66 J/m², with a bare work function of 3.97 eV for LaSn₃ and W–Sn nearest across (its joined cell's furthest atom, of Sn, moved 2.28 Å; less sure, for a rearranged joined cell and a rearranged bare slab)", "in the same DFT with LaSn₃ ending in LaSn, Sn₂ at 1.7 Å, which ranks 0.18 J/m² behind: contact potential +1.57 eV and work of separation 2.60 J/m², with a bare work function of 3.34 eV for LaSn₃ and W–Sn nearest across (its joined cell's furthest atom, of Sn, moved 2.04 Å; less sure, for a rearranged joined cell)"], "bonding": "shortest distance across 2.69 Å (W–Sn, the film's atom first); contacts within 1.17 times their covalent radii and 0.7 Å of both atoms' shortest: W–Sn 26.3 per nm² at 2.69–3.38 Å", "structure": {"cell_A": [[4.781, 6.762, 0.0], [-4.781, 6.762, 0.0], [0.0, 0.0, 38.4]], "symbols": "La Sn Sn Sn La Sn Sn Sn La Sn Sn Sn La Sn Sn Sn La Sn Sn Sn La Sn Sn Sn La Sn Sn Sn La Sn Sn Sn W W W W W W W W W W W W W W W W W W W W W W W W W W W W W W W W W W W W W W W W W W W W W W W W W W W W W W", "substrate_atoms": 32, "positions_from_the_learned_potential_A": [[-0.0, 0.01, 7.08], [-0.0, 3.39, 6.71], [-2.39, 8.63, 8.3], [2.39, 4.89, 8.3], [-0.0, 3.38, 10.24], [4.78, 6.76, 10.24], [2.39, 5.07, 11.81], [-2.39, 8.45, 11.81], [0.0, 0.0, 13.5], [0.0, 3.38, 13.5], [-2.35, 8.57, 15.12], [2.25, 5.01, 15.2], [-0.04, 2.83, 17.17], [-4.49, 6.58, 18.33], [1.99, 5.12, 18.46], [-1.96, 8.59, 18.51], [-0.0, 6.77, 7.08], [-0.0, 10.15, 6.71], [2.39, 8.63, 8.3], [-2.39, 4.89, 8.3], [-0.0, 10.14, 10.24], [-0.0, 6.76, 10.24], [-2.39, 5.07, 11.81], [2.39, 8.45, 11.81], [0.0, 6.76, 13.5], [0.0, 10.14, 13.5], [2.38, 8.52, 15.09], [-2.29, 4.94, 15.06], [0.03, 10.57, 16.89], [-0.06, 6.85, 16.61], [-1.69, 5.28, 18.36], [1.71, 8.28, 18.39], [1.75, 4.97, 31.69], [2.29, 3.47, 29.56], [1.75, 4.97, 27.34], [2.29, 3.47, 25.12], [1.75, 4.97, 22.91], [2.28, 3.46, 20.74], [3.35, 7.22, 31.69], [3.88, 5.72, 29.56], [3.35, 7.22, 27.34], [3.88, 5.72, 25.12], [3.36, 7.23, 22.91], [3.87, 5.69, 20.71], [0.69, 7.97, 31.69], [1.22, 6.47, 29.56], [0.69, 7.97, 27.34], [1.22, 6.47, 25.12], [0.69, 7.99, 22.91], [1.22, 6.51, 20.75], [0.16, 2.71, 31.69], [0.69, 1.21, 29.56], [0.16, 2.72, 27.34], [0.69, 1.21, 25.12], [0.17, 2.72, 22.91], [0.7, 1.25, 20.69], [2.28, 10.23, 31.69], [2.82, 8.72, 29.56], [2.29, 10.23, 27.34], [2.82, 8.72, 25.12], [2.29, 10.23, 22.89], [2.88, 8.76, 20.75], [-0.37, 10.98, 31.69], [0.16, 9.48, 29.56], [-0.37, 10.98, 27.34], [0.16, 9.48, 25.12], [-0.37, 10.97, 22.89], [0.15, 9.44, 20.65], [-0.9, 5.72, 31.69], [-0.37, 4.22, 29.56], [-0.9, 5.72, 27.34], [-0.37, 4.22, 25.12], [-0.9, 5.7, 22.91], [-0.34, 4.23, 20.66], [-3.56, 6.47, 31.69], [-3.03, 4.97, 29.56], [-3.56, 6.47, 27.34], [-3.03, 4.97, 25.12], [-3.56, 6.46, 22.9], [-3.1, 4.95, 20.7], [-1.97, 8.72, 31.69], [-1.43, 7.22, 29.56], [-1.96, 8.73, 27.34], [-1.43, 7.22, 25.12], [-1.96, 8.72, 22.91], [-1.42, 7.15, 20.76]], "relaxed_positions_A": [[-0.0, 0.01, 7.08], [-0.0, 3.39, 6.71], [-2.39, 8.63, 8.3], [2.39, 4.89, 8.3], [-0.0, 3.38, 10.24], [4.78, 6.76, 10.24], [2.39, 5.07, 11.81], [-2.39, 8.45, 11.81], [0.0, 0.0, 13.5], [0.0, 3.38, 13.5], [-2.39, 8.59, 15.15], [2.24, 5.01, 15.25], [-0.06, 2.85, 17.19], [-4.52, 6.56, 18.39], [2.03, 5.09, 18.54], [-2.0, 8.59, 18.58], [-0.0, 6.77, 7.08], [-0.0, 10.15, 6.71], [2.39, 8.63, 8.3], [-2.39, 4.89, 8.3], [-0.0, 10.14, 10.24], [-0.0, 6.76, 10.24], [-2.39, 5.07, 11.81], [2.39, 8.45, 11.81], [0.0, 6.76, 13.5], [0.0, 10.14, 13.5], [2.39, 8.58, 15.04], [-2.32, 4.95, 15.04], [0.0, 10.52, 16.87], [-0.01, 6.82, 16.64], [-1.63, 5.36, 18.48], [1.65, 8.29, 18.48], [1.75, 4.94, 31.77], [2.29, 3.44, 29.63], [1.76, 4.95, 27.42], [2.29, 3.44, 25.2], [1.75, 4.95, 22.99], [2.29, 3.44, 20.83], [3.35, 7.2, 31.77], [3.88, 5.7, 29.63], [3.35, 7.2, 27.42], [3.88, 5.7, 25.19], [3.36, 7.21, 22.98], [3.88, 5.68, 20.8], [0.69, 7.95, 31.77], [1.23, 6.45, 29.63], [0.69, 7.95, 27.42], [1.22, 6.45, 25.2], [0.69, 7.96, 22.98], [1.22, 6.49, 20.83], [0.16, 2.69, 31.77], [0.69, 1.19, 29.63], [0.16, 2.69, 27.42], [0.7, 1.19, 25.19], [0.18, 2.7, 22.99], [0.69, 1.22, 20.78], [2.29, 10.2, 31.77], [2.82, 8.7, 29.63], [2.29, 10.21, 27.42], [2.82, 8.7, 25.2], [2.29, 10.21, 22.97], [2.9, 8.72, 20.82], [-0.37, 10.95, 31.77], [0.16, 9.45, 29.63], [-0.37, 10.96, 27.42], [0.16, 9.45, 25.19], [-0.38, 10.95, 22.98], [0.16, 9.44, 20.73], [-0.9, 5.69, 31.77], [-0.37, 4.19, 29.63], [-0.9, 5.7, 27.42], [-0.37, 4.19, 25.2], [-0.9, 5.68, 22.98], [-0.37, 4.2, 20.75], [-3.56, 6.45, 31.77], [-3.02, 4.94, 29.63], [-3.56, 6.45, 27.42], [-3.03, 4.95, 25.19], [-3.56, 6.44, 22.97], [-3.11, 4.93, 20.78], [-1.96, 8.7, 31.77], [-1.43, 7.2, 29.63], [-1.96, 8.7, 27.42], [-1.43, 7.2, 25.2], [-1.96, 8.7, 22.99], [-1.41, 7.15, 20.85]], "largest_force_eV_per_A": 0.033}, "notes_on_the_results": {"warnings": ["The joined cell has rearranged, moving an atom of Sn in LaSn₃ by 1.5 Å, and another search could end elsewhere."]}, "run_times": ["structure search with the learned potential PET-MAD and D3 (86 atoms): 147 s on 16 vCPUs (AMD EPYC).", "r²SCAN+rVV10 relaxation of a slab in our DFT code, 7 runs (32 to 86 atoms): 25 to 121 s each on 16 vCPUs (AMD EPYC, Intel Xeon).", "r²SCAN+rVV10 single point of a slab in our DFT code, 7 runs (32 to 86 atoms): 23 to 306 s each on 16 vCPUs (AMD EPYC, Intel Xeon)."]}